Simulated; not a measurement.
{"formula": "CuMn5O12", "space_group": "C2/m", "property": "band gap and magnetic moments under pressure", "method": {"name": "r²SCAN+U+rVV10 (U = 1.7 eV on Mn), from cells of slightly less and more volume with the shape and atoms relaxed, at 0 K", "program": "dft", "known_error": "In our tests of r²SCAN on nine mostly stiff crystals without moments, the gap's dE/d ln V was on average 1.0 eV from the measured one and its dE/dP 7 meV per GPa, though a soft crystal's error per GPa can be many times that, and those tests say nothing of a magnet's slopes."}, "notes": ["Its molecules, chains or layers are only weakly bound to one another, so the modulus, and any slope per GPa, is rough.", "The remaining notes are on the crystal's structure and ground state.", "r²SCAN binds monovalent Cu in oxides too weakly against divalent Cu and the metal, by about 0.1 eV for each Cu atom in our test against measurement. So it makes Cu₂O unstable against CuO and Cu, though the real one is stable.", "r²SCAN+U+rVV10 can choose the wrong magnetic order, or give one to a crystal that really has none."], "caution": "Some of these results are doubtful; see the notes after them.", "structure": {"cell": {"a": 4.943, "b": 8.627, "c": 8.907, "beta": 80.06}, "sites": [["Cu", "2a", 0, 0, 0], ["Mn", "2d", 0, 0.5, 0.5], ["Mn", "4g", 0, 0.3314, 0], ["Mn", "4h", 0, 0.1666, 0.5], ["O", "4i", 0.1326, 0, 0.6076], ["O", "4i", 0.2916, 0, 0.1053], ["O", "8j", 0.1327, 0.3335, 0.6078], ["O", "8j", 0.2064, 0.1706, 0.8901]], "relaxed_in": "r²SCAN+U+rVV10 (U = 1.7 eV on Mn)", "starting_structure": "a calculated one from the Alexandria database"}, "values": {"gap_slope_with_pressure_meV_per_GPa": -5.6, "gap_slope_with_log_volume_eV": 0.25, "least_direct_gap_slope_with_log_volume_eV": null, "log_moment_slope_with_log_volume": 0.11, "hydrostatic_bulk_modulus_GPa": 44.3}, "ground_state": {"method": "r²SCAN+U+rVV10", "program": "dft", "energy_above_hull_meV_per_atom": 126, "band_gap_eV": 0.34, "magnetic_order": "ferrimagnetic", "kind_of_order_is_decided_in_this_method": false}, "notes_on_the_results": {"notes": ["With 1% less and more volume (steps of 0.01 in ln V), and the shape and atoms relaxed, in the same magnetic order, the pressure changes by +0.47 and −0.42 GPa, which is a bulk modulus of 44.3 GPa. Each 1% of volume changes a by 0.05%, b by 0.06% and c by 0.86%, and the angles too.", "The r²SCAN+U+rVV10 gap changes by −2 meV when squeezed and by +2 meV when stretched, so dE/d ln V is 0.25 eV and dE/dP is −5.6 meV per GPa.", "The least direct gap is given no slope, since the cell folds the bands of a smaller one.", "The integral of the spin density's size, which is 0.97 μB per atom, changes by −0.11% when squeezed and by +0.11% when stretched, so d ln m/d ln V is 0.11. The net moment doesn't change.", "Its elastic constants didn't settle whether the structure is mechanically stable, and these results are for it with its symmetry kept.", "A slope of under 1 eV in the volume is within the method's error, so even its sign is unsure.", "The remaining notes are on the crystal's structure and ground state.", "The magnetic order is undecided, since the lowest states are too close to rank with confidence.", "The crystal has moments on Cu, which has no U, and in our tests on such compounds the gap in r²SCAN+U+rVV10 was typically a third of HSE06's."]}, "run_times": {"this_property": ["r²SCAN+U+rVV10 relaxation in a fixed cell, 7 runs (18 atoms, 245 k-points, spin-polarised): from 24 s (1 step) to 2.3 min (5 steps) on 16 vCPUs (AMD EPYC), summing to 6.8 min.", "r²SCAN+U+rVV10 single point with band energies, 3 runs (18 atoms, 245 k-points, bands at 60 k-points, spin-polarised): 24 to 29 s each on 16 vCPUs (AMD EPYC), summing to 77 s.", "Together these used 2.1 vCPU-hours."]}}